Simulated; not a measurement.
{"formula": "Sb5O7I", "space_group": "P-62c", "property": "orbital make-up of the electronic states", "method": {"name": "r²SCAN+rVV10, with Löwdin's projections of the states", "program": "our DFT code", "known_error": "In our tests on 61 crystals, our DFT code and VASP agreed within 0.05 eV on a centre and 1 point on a share nine times in ten, but another choice of orbitals often changes a share by 10 to 60% of itself, and typically moves a centre by 0.1 eV, or by 0.3 for an early metal's d and 0.7 for a metal's p."}, "notes": ["Our DFT code projects the states on free atoms' orbitals, made orthogonal by Löwdin's method, and our own script averages over energy, so counts and shares are approximate.", "A shell's centre is the mean energy of the middle 80% of its filled states, over all its element's atoms, and its marks are the means around their 10% and 90% points. Its count includes its share of the bonds, so a formally empty shell has one too.", "What a shell has below the lowest energy that is counted, as in the 2s bands of N, O and F, is left out, so its count can be short.", "Energies are from the valence-band top, and states are counted down to −12 eV, or −17 for Sb 5s. A shell may have gaps between its marks, so its centre is a mean and needn't be a level. Weight in a distant band can pull a mark far out, and the centre too.", "The shares of the highest filled and the lowest empty state are means over any states that are degenerate with them. Those within 0.3 eV can differ, since a flatter band nearby can outweigh that state.", "The rest of the states lies in shells that aren't named, such as most elements' outer s, or in no orbital, as between the atoms.", "These states are calculated without spin–orbit coupling, which would split I 5p and Sb 5p.", "The remaining notes are on the crystal's structure and ground state.", "A real form can lie above another if it is made at high pressure or temperature. DFT can also misrank two forms, as r²SCAN puts rutile above anatase, and hcp Co above bcc.", "The gap in r²SCAN+rVV10 is typically 20 to 30% too narrow, by our tests.", "With spin–orbit coupling a gap in r²SCAN+rVV10 is usually too narrow, so it needn't be nearer the real one than the gap without."], "caution": "The crystal's structure or ground state is in some doubt; see the notes after the results.", "structure": {"cell": {"a": 6.774, "c": 12.61}, "sites": [["Sb", "4f", "1/3", "2/3", 0.5488], ["Sb", "6h", 0.0373, 0.3565, 0.25], ["O", "2c", "1/3", "2/3", 0.25], ["O", "12i", 0.058, 0.5532, 0.6392], ["I", "2a", 0, 0, 0]], "relaxed_in": "r²SCAN+rVV10", "starting_structure": "a calculated one from the Materials Project"}, "values": {"filled_shells": {"Sb 5s": {"electrons_per_atom": 1.5, "centre_eV": -6.32, "lower_mark_eV": -9.9, "upper_mark_eV": -1.1}, "Sb 5p": {"electrons_per_atom": 1.6, "centre_eV": -3.77, "lower_mark_eV": -6.1, "upper_mark_eV": -1.2}, "O 2p": {"electrons_per_atom": 5.0, "centre_eV": -3.49, "lower_mark_eV": -7.3, "upper_mark_eV": -1.4}, "I 5p": {"electrons_per_atom": 5.5, "centre_eV": -0.58, "lower_mark_eV": -2.0, "upper_mark_eV": -0.2}}, "shares_within_0.3_eV_of_the_valence_band_top_percent": {"I 5p": 78, "O 2p": 9, "Sb 5s": 8, "Sb 5p": 4, "the rest": 1}, "shares_within_0.3_eV_of_the_conduction_band_bottom_percent": {"Sb 5p": 71, "O 2p": 9, "Sb 5s": 2, "I 5p": 1, "the rest": 17}, "shares_of_the_highest_filled_state_percent": {"I 5p": 81, "Sb 5s": 8, "O 2p": 6, "Sb 5p": 4, "the rest": 1}, "shares_of_the_lowest_empty_state_percent": {"Sb 5p": 73, "O 2p": 6, "Sb 5s": 1, "the rest": 19}}, "ground_state": {"method": "r²SCAN+rVV10", "program": "our DFT code", "energy_above_hull_meV_per_atom": 11, "magnetic_order": "none"}, "notes_on_the_results": {"notes": ["The remaining notes are on the crystal's structure and ground state.", "Another structure of this formula, a measured one (COD 2106366) in space group P2_1/c, lies 7 meV per atom below the crystal.", "The ground state's band edges weren't searched for again with spin–orbit coupling, so its gap with that may be too wide."]}, "run_times": {"this_property": ["Our DFT code, r²SCAN+rVV10 single point with density of states (26 atoms, 75 k-points, 500-point k-mesh for the density of states): 2.1 min on 16 vCPUs (Intel Xeon)."]}}